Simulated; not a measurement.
{"formula": "Sr2SeO5", "space_group": "I4mm", "property": "surface energy and band edges", "of": {"face": "(0 0 1)", "terminations": ["half a plane of O, with Sr2O at 1.57 Å beneath it as cut", "half a plane of O, with Se at 0.37 Å beneath it as cut"]}, "method": {"name": "r²SCAN on a slab", "program": "dft"}, "notes": ["The cut leaves half of one plane on each side, and a face that ends in a whole plane can have very different values.", "The cut breaks 24.3 Sr–O (2.58 to 2.89 Å) and 6.1 Se–O (1.77 Å) bonds per nm², for the two new faces together.", "The slab's two sides differ, so its energy and stress are their means, and any pair of numbers is in the order of the terminations.", "The slab is bare and stoichiometric. A learned potential (PET-OMat) chose its cut.", "The remaining notes are on the crystal's structure and ground state.", "The gap in r²SCAN is typically 20 to 30% too narrow, by our tests."], "caution": "Some of these results are doubtful; see the notes after them.", "structure": {"cell": {"a": 5.742, "c": 7.209}, "sites": [["Sr", "4b", 0, 0.5, 0], ["Se", "2a", 0, 0, 0.2314], ["O", "2a", 0, 0, 0.0017], ["O", "8c", 0.2128, 0.2128, 0.2826]], "relaxed_in": "r²SCAN", "starting_structure": "a calculated one from the Alexandria database", "slab": {"atoms": 80, "thickness_A": 18.0, "surface_cell": {"a": 8.12, "b": 8.12, "gamma": 90.0}}}, "values": {"mean_surface_energy_J_per_m2": null, "ionisation_energy_eV": null, "electron_affinity_eV": null}, "ground_state": {"method": "r²SCAN", "program": "dft", "energy_above_hull_meV_per_atom": 89, "magnetic_order": "none"}, "notes_on_the_results": {"notes": ["As cut, the slab has an electric field inside, from a polar cut or from charge that passes between its sides, and it wasn't relaxed. Another termination of this face needn't have one. Such a field tilts a slab's levels, and makes its energy depend on its thickness. So its figures are unreliable, and none is given as a value."], "on_the_method": {"known_error": "None applies, since it gives no value."}}, "run_times": {"this_property": ["The learned potential PET-OMat, first guess at the structure, which DFT may not use (8 atoms): 10 s on 4 vCPUs (AMD EPYC).", "The learned potential PET-OMat, screening and relaxations of candidate slabs, 4 runs (at most 128 atoms): from 2.3 min (1 face) to 11 min (12 faces) on 16 vCPUs (AMD EPYC), summing to 20 min.", "r²SCAN single point, 9 runs (cell with vacuum): from 24 s (48 atoms, 9 k-points) to 5.3 min (72 atoms, 48 k-points) on 16 vCPUs, summing to 13 min.", "r²SCAN single point, 5 runs: from 11 s (8 atoms, 120 k-points) to 2.2 min (8 atoms, 1,728 k-points) on 4 vCPUs, summing to 3.2 min.", "r²SCAN relaxation in a fixed cell, 5 runs (6 k-points, cell with vacuum): from 34 s (40 atoms, 7 steps) to 1.8 min (72 atoms, 9 steps) on 16 vCPUs (Intel Xeon), summing to 5.9 min.", "r²SCAN single point with band energies, 2 runs (cell with vacuum): 1.8 min (64 atoms, 12 k-points, bands at 22 k-points) and 1.9 min (72 atoms, 9 k-points, bands at 17 k-points) on 16 vCPUs (Intel Xeon).", "r²SCAN single point with band energies, 2 runs (8 atoms, bands at 1 k-point): 4 s (5×5×5 k-mesh) and 8 s (75 k-points) on 4 vCPUs.", "HSE06 single point with band energies (8 atoms, 5×5×5 k-mesh, bands at 2 k-points): 21 s on 16 vCPUs (Intel Xeon).", "Together these used 12 vCPU-hours.", "These runs were for 4 cuts of its faces together."]}}